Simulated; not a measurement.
{"formula": "HgSb4S8", "space_group": "C2/c", "property": "the band gap in LAK, TASK, mTASK or HLE17, semilocal stand-ins for a hybrid", "method": {"name": "a meta-GGA made for gaps, starting from the crystal as relaxed in r²SCAN+rVV10", "program": "VASP 6.6.1", "settings": {"functional": "TASK"}, "run_in": "TASK", "in_general": "Each meta-GGA is self-consistent on the ground state's structure and magnetic order, without spin–orbit coupling. In our tests against measured gaps, mean errors for s–p semiconductors and wide-gap insulators were: TASK +0.1 and −0.5 eV, mTASK +0.4 and +0.5, LAK −0.2 and −2.4, HLE17 −0.3 and −1.7, and r²SCAN −0.6 and −2.5. All were low for oxides with empty d shells, and TASK averaged −0.7 in oxides and fluorides. VASP gives the levels, and our own scripts find the band edges. Any check in GPAW calls Libxc through a wrapper of our own for LAK and HLE17, and makes some of its PAW files afresh."}, "structure": {"cell": {"a": 21.714, "b": 3.926, "c": 30.305, "beta": 104.1}, "sites": [["Hg", "4a", 0, 0, 0], ["Hg", "4e", 0, 0.5022, 0.25], ["Sb", "8f", 0.0745, 0.0202, 0.8693], ["Sb", "8f", 0.0746, 0.4828, 0.1193], ["Sb", "8f", 0.2142, 0.4727, 0.0423], ["Sb", "8f", 0.2142, 0.0449, 0.7921], ["S", "8f", 0.0387, 0.0023, 0.672], ["S", "8f", 0.0387, 0.4982, 0.4221], ["S", "8f", 0.0924, -0.0022, 0.5596], ["S", "8f", 0.0923, 0.4999, 0.3096], ["S", "8f", 0.1822, 0.4846, 0.2286], ["S", "8f", 0.1823, 0.0059, 0.9787], ["S", "8f", 0.2225, 0.0103, 0.6486], ["S", "8f", 0.2224, 0.4933, 0.8986]], "relaxed_in": "r²SCAN+rVV10", "starting_structure": "a measured one from the Crystallography Open Database"}, "values": {"band_gap_in_TASK_in_eV": 1.8, "excess_of_the_least_direct_gap_over_the_band_gap_in_TASK_in_eV": 0.14}, "notes_on_the_results": {"notes": ["Band gap in TASK, by VASP, on the structure that r²SCAN+rVV10 gave: 1.80 eV, indirect, from a point near k = (0.16, 0.23, 0.03) to the zone-boundary point k = (1, 0, 0). The least direct gap is 1.94 eV, at a point near k = (0.21, 0, −0.21). Here k is in the reciprocal axes of the conventional cell.", "Band gap in r²SCAN+rVV10 itself, by our DFT code in the ground state: 1.30 eV, indirect, from a point near k = (0.13, 0.22, 0.03) to a point near k = (0.42, 0, −0.36)."]}, "run_times": {"this_calculation": ["VASP, TASK ground state and band-edge search (52 atoms, 12 k-points): 4.3 h on 16 vCPUs (AMD EPYC)."]}}